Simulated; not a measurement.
{"formula": "RbAcSiO4", "space_group": "P2_1/m", "property": "Bader charges", "method": {"name": "r²SCAN, with Bader's analysis of the density", "program": "our DFT code", "known_error": "In our tests on over 100 crystals, our DFT code's and VASP's mean charges of an element differed by 0.01 e in the median, and by about 0.3 e at most, in perchlorates, where our DFT code's match a calculation with all the electrons."}, "notes": ["A Bader charge is not an oxidation state: in a salt it's usually smaller, and in an alloy it also counts how the atoms share the space.", "Our own script averages the atoms' charges, and gives any maximum of the density on a bond between two like atoms of a non-metal or metalloid to those atoms.", "The values leave out spin–orbit coupling.", "The remaining notes are on the crystal's structure and ground state.", "The gap in r²SCAN is typically 20 to 30% too narrow, by our tests."], "structure": {"cell": {"a": 6.092, "b": 5.642, "c": 7.731, "beta": 103.39}, "sites": [["Rb", "2e", 0.2221, 0.25, 0.4374], ["Ac", "2e", 0.26, 0.25, 0.941], ["Si", "2e", 0.7298, 0.25, 0.8241], ["O", "2e", 0.8829, 0.25, 0.0313], ["O", "2e", 0.904, 0.25, 0.694], ["O", "4f", 0.4382, 0.5204, 0.1954]], "relaxed_in": "r²SCAN", "starting_structure": "a calculated one from the Alexandria database"}, "values": {"mean_charges_e": {"Rb": 0.88, "Ac": 2.31, "Si": 3.28, "O": -1.62}, "mean_basin_volumes_Å3": {"Rb": 28.0, "Ac": 22.1, "Si": 2.8, "O": 18.1}}, "ground_state": {"method": "r²SCAN", "program": "our DFT code", "energy_above_hull_meV_per_atom": 29, "magnetic_order": "none"}, "notes_on_the_results": {"notes": ["The basins leave out 3% of the cell, where the density is under 0.001 electrons per bohr³."]}, "run_times": {"this_property": ["Our DFT code, r²SCAN single point with Bader charges (14 atoms, 160 k-points): 25 s on 16 vCPUs (Intel Xeon)."]}}